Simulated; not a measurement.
{"reaction": "Co(MeCp)(chd) → Co(MeCp) + chd", "what": "Loss of chd from (1,3-cyclohexadiene)(methylcyclopentadienyl)cobalt as a neutral molecule, in the gas", "ligands": {"MeCp": "methylcyclopentadienyl", "chd": "1,3-cyclohexadiene"}, "about": "Each species is calculated as one uncharged molecule in vacuum, in its lowest form found, whatever its form in a real solid, liquid or vapour. Molecules are chosen to fill series, and some have never been made.", "series": ["Loss of chd from M(MeCp)(chd) as a neutral molecule, in the gas", "Loss of L from Co(MeCp)L as a neutral molecule, in the gas", "Loss of chd from Co(chd)Z as a neutral molecule, in the gas"], "method": {"program": "The DFT code, in Gaussian basis sets, with all electrons and scalar relativity (X2C).", "structures": "Shapes, conformers and spins were searched with the learned potential OrbMol-v2. The lowest few of each spin were then relaxed in PBE0-D3(BJ), which also gave the harmonic vibrations. That used x2c-TZVPPall on C and H, and the energies' basis on other atoms.", "energies": "Single points on those structures, each with a search for lower electronic states, in x2c-TZVPPall (quadruple zeta from K on) with added diffuse functions, and with no counterpoise correction. Open shells are unrestricted, and so is a singlet where that lowers it. Each species has the spin that is lowest in ωB97M-V, which is the main method. ωB97M(2) is a double hybrid. Its second-order term can fail badly for a partly filled d shell, above all in the first row.", "CCSD(T)": "On restricted Hartree–Fock orbitals, in x2c-TZVPPall, plus MP2's change on going to x2c-QZVPPall with added diffuse functions. Hf to Hg instead have cc-pwCVTZ-PP and cc-pwCVQZ-PP, with core potentials. The valence is correlated, with any shells just under it, and the rest is frozen. It isn't extrapolated to a complete basis. Where CCSD(T)'s reference wasn't Hartree–Fock's lowest determinant, both runs of MP2 kept that reference, by maximum overlap. ", "thermal_terms": "An ideal gas at 1 bar, of rigid rotors with PBE0-D3(BJ)'s unscaled harmonic vibrations. The entropy of modes under about 100 cm⁻¹ is damped by Grimme's formula. Only one conformer counts, so entropies and free energies of floppy molecules are rough. All the methods share these terms, and the spin–orbit shift.", "charges_and_bond_orders": "Intrinsic charges and spin populations come from the DFT code's own form of intrinsic atomic orbitals, and bond orders are Wiberg–Mayer indices in similar orbitals.", "spin_orbit_coupling": "Only degenerate radicals' first-order lowering is counted, from their PBE0 orbitals, or for a free atom from the DFT code's built-in PBE atom."}, "check_against_measurements": "This reaction counts as unchecked, as the check had too few cases like it. On 25 measured binding enthalpies of neutral ligands (mostly CO on transition metals, and amines and ethers on group 13), ωB97M-V is off by a mean of 13 kJ/mol (12%), and misses the marks that were set beforehand.", "check_of_the_search": "Of 139 random reactions that were searched again, with 2.5 times the effort and other random starts, 0 of 263 species and 2 of 32 saddles came out over 4 kJ/mol lower. The largest fall in a barrier was 41 kJ/mol (13%). The reaction enthalpies moved by a mean of 0.1 kJ/mol (0.04%). That leaves out 1 whose repeat hadn't ended.", "doubts": ["Some of these results are doubtful; see the notes after them."], "products_less_reactants": {"enthalpy_at_298_K_kJ_per_mol": {"ωB97M-V": 227.9, "PBE0-D3(BJ)": 242.3, "r²SCAN-D4": 320.8, "ωB97M(2)": 438.6, "CCSD(T)": 326.0}, "agreement": "The 5 values agree on its sign. They span 211 kJ/mol, or 92% of ωB97M-V's.", "its_parts_kJ_per_mol": {"ωB97M-V electronic energy": 238.4, "spin–orbit shift": 0.0, "PBE0-D3(BJ) zero-point energy": -13.5, "heating to 298 K": 3.0}, "PBE0-D3(BJ)_entropy_at_298_K_J_per_mol_K": 209, "ωB97M-V_Gibbs_energy_at_1_bar_kJ_per_mol": {"298 K": 166, "500 K": 122, "700 K": 78}, "D3(BJ)_dispersion's_part_of_PBE0's_value_kJ_per_mol": 23.4}, "the_broken_bond_in_PBE0-D3(BJ)": {"ligand": "chd", "binds": "by 4 of its 4 possible donor atoms", "distances_Å": {"Co–C": [1.953, 1.954, 1.998, 2.001]}, "sum_of_those_bonds'_orders": 1.8, "ligand's_intrinsic_charge_e": -0.43, "ligand's_Bader_charge_e": -0.35, "electronic_energy_to_part_the_unrelaxed_fragments_kJ_per_mol": 432, "their_relaxation_afterwards_kJ_per_mol": {"the rest": -4, "the ligand": -173}}, "ceilings_on_the_rate": {"method": "A rough ceiling, as no path was searched: the equilibrium constant, times the rate at which the two products would rejoin if every collision of hard spheres 5 Å across did so, and at most kT/h. A barrier to rejoining, a change of spin or the need to line up makes the real rate lower, perhaps by powers of ten. It's the forward rate alone, in the high-pressure limit, so a small molecule at a reactor's pressure can be far slower, and a surface far faster. The rates aren't checked against measurements, and an error of 10 kJ/mol changes one 8-fold at 300 °C. The methods share their entropies, whose error can be tenfold too, and isn't in the spread.", "200 °C": {"log10_of_the_rate_per_s": {"ωB97M-V": -4.3, "PBE0-D3(BJ)": -5.9, "r²SCAN-D4": -14.6, "ωB97M(2)": -27.6, "CCSD(T)": -15.2}, "spread_across_methods_in_powers_of_ten": 23.3, "in_ωB97M-V": {"set_by": "the products' parting", "ΔH_kJ_per_mol": 227, "log10_of_the_prefactor_of_exp(−ΔH/RT)_per_s": 20.7}}, "300 °C": {"log10_of_the_rate_per_s": {"ωB97M-V": 0.1, "PBE0-D3(BJ)": -1.3, "r²SCAN-D4": -8.4, "ωB97M(2)": -19.1, "CCSD(T)": -8.9}, "spread_across_methods_in_powers_of_ten": 19.2, "in_ωB97M-V": {"set_by": "the products' parting", "ΔH_kJ_per_mol": 226, "log10_of_the_prefactor_of_exp(−ΔH/RT)_per_s": 20.7}}, "400 °C": {"log10_of_the_rate_per_s": {"ωB97M-V": 3.1, "PBE0-D3(BJ)": 2.0, "r²SCAN-D4": -4.1, "ωB97M(2)": -13.2, "CCSD(T)": -4.5}, "spread_across_methods_in_powers_of_ten": 16.4, "in_ωB97M-V": {"set_by": "the products' parting", "ΔH_kJ_per_mol": 225, "log10_of_the_prefactor_of_exp(−ΔH/RT)_per_s": 20.6}}}, "species": [{"species": "Co(MeCp)(chd)", "name": "(1,3-cyclohexadiene)(methylcyclopentadienyl)cobalt", "formula": "C12H15Co", "spin": "singlet", "spins_tried": ["singlet", "triplet"], "starts_relaxed": {"by the learned potential": 98, "by DFT, until clearly higher": 7}, "in_PBE0-D3(BJ)": {"bonds_to_the_centre": [{"ligand": "MeCp", "count": 1, "binds": "by 5 of its 5 possible donor atoms", "distances_Å": {"Co–C": [2.029, 2.031, 2.048, 2.079, 2.083]}, "sum_of_those_bonds'_orders": 1.2, "ligand's_intrinsic_charge_e": -0.42}, {"ligand": "chd", "count": 1, "binds": "by 4 of its 4 possible donor atoms", "distances_Å": {"Co–C": [1.953, 1.954, 1.998, 2.001]}, "sum_of_those_bonds'_orders": 1.8, "ligand's_intrinsic_charge_e": -0.43}], "angles_degrees": {"MeCp–Co–chd": [175]}, "centre's_charge_e": {"intrinsic": 0.85, "Bader": 0.66}, "dipole_moment_D": 0.63, "highest_filled_level_eV": -5.61, "orbital_gap_eV": 5.34, "zero_point_energy_kJ_per_mol": 625.0, "entropy_at_298_K_J_per_mol_K": 444, "strongest_harmonic_infrared_bands_[cm⁻¹,km/mol]": [[3008, 28], [3023, 126], [3047, 31], [3084, 36], [3144, 45]], "atoms_Å": "Co 0.000 0.000 0.000; C 0.807 -1.810 -0.436; C 1.346 -1.326 0.791; C 2.786 -1.092 1.088; C 0.266 -1.168 1.704; C -0.933 -1.534 1.048; C -0.600 -1.920 -0.276; H 1.371 -2.039 -1.326; H 3.335 -0.815 0.188; H 3.244 -1.997 1.495; H 2.915 -0.297 1.824; H 0.354 -0.801 2.715; H -1.927 -1.495 1.466; H -1.300 -2.223 -1.039; C -0.038 1.412 -2.514; C 1.282 1.807 -1.848; C 1.207 1.550 -0.364; C 0.059 1.913 0.390; C -1.166 1.552 -0.227; C -1.006 0.899 -1.478; H -0.478 2.260 -3.052; H 0.129 0.633 -3.261; H 2.111 1.232 -2.268; H 1.518 2.862 -2.035; H 2.157 1.585 0.163; H 0.098 2.273 1.410; H -2.110 1.621 0.299; H -1.886 0.398 -1.873"}}, {"species": "Co(MeCp)", "name": "(methylcyclopentadienyl)cobalt", "formula": "C6H7Co", "spin": "triplet", "⟨S²⟩_in_ωB97M-V": 2.016, "spins_tried": ["singlet", "triplet", "quintet"], "electronic_energies_of_other_low_spins_over_this_one_kJ_per_mol": {"quintet": {"ωB97M-V": 25.5, "PBE0-D3(BJ)": 7.9, "r²SCAN-D4": 10.0, "ωB97M(2)": 49.1}, "broken-symmetry singlet (a mixture of spins, with ⟨S²⟩ = 1.00 in ωB97M-V)": {"ωB97M-V": 56.0, "PBE0-D3(BJ)": 52.4, "r²SCAN-D4": 45.7, "ωB97M(2)": 39.6}}, "starts_relaxed": {"by the learned potential": 58, "by DFT, until clearly higher": 3}, "in_PBE0-D3(BJ)": {"bonds_to_the_centre": [{"ligand": "MeCp", "count": 1, "binds": "by 5 of its 5 possible donor atoms", "distances_Å": {"Co–C": [2.083, 2.083, 2.084, 2.084, 2.091]}, "sum_of_those_bonds'_orders": 1.22, "ligand's_intrinsic_charge_e": -0.81}], "centre's_charge_e": {"intrinsic": 0.81, "Bader": 0.59}, "centre's_intrinsic_spin_population": 1.82, "dipole_moment_D": 2.66, "highest_filled_level_eV": -5.16, "orbital_gap_eV": 3.04, "zero_point_energy_kJ_per_mol": 289.4, "entropy_at_298_K_J_per_mol_K": 350, "strongest_harmonic_infrared_bands_[cm⁻¹,km/mol]": [[786, 60], [824, 49], [1030, 20], [1040, 19], [3037, 49]], "atoms_Å": "Co 0.000 0.000 0.000; C -0.882 -0.402 -1.845; C 0.246 0.455 -2.026; C 0.245 1.776 -2.719; C 1.393 -0.237 -1.532; C 0.974 -1.514 -1.048; C -0.431 -1.616 -1.241; H -1.892 -0.183 -2.159; H 1.040 2.424 -2.346; H -0.705 2.298 -2.586; H 0.402 1.654 -3.795; H 2.408 0.130 -1.567; H 1.614 -2.279 -0.635; H -1.044 -2.471 -1.000"}}, {"species": "chd", "name": "1,3-cyclohexadiene", "formula": "C6H8", "smiles": "C1=CCCC=C1", "spin": "singlet"}], "notes_on_the_results": {"doubts": ["ωB97M-V's reaction energy is 98 kJ/mol below CCSD(T)'s 336 (both electronic), so the main value is unsure.", "The reaction energy by ωB97M(2) lies 118 kJ/mol outside the range of ωB97M-V, PBE0-D3(BJ) and r²SCAN-D4. Either side may be wrong, as where one determinant describes a species badly.", "CCSD(T) is unsure for Co(MeCp)(chd), whose T1 diagnostic is 0.041.", "The DFT code warned of Co(MeCp) in CCSD(T) (reference not lowest), so that method's value is less sure."]}, "run_times": ["search over shapes, conformers and spins, with the learned potential OrbMol-v2, 3 runs (14 to 28 atoms): 26 to 520 s each on 4 vCPUs (AMD EPYC).", "PBE0-D3(BJ) relaxations and vibrations, in the DFT code (28 atoms): 1,432 s on 16 vCPUs (AMD EPYC).", "single points in four functionals, with PBE0's charges and bond orders, in the DFT code (28 atoms): 641 s on 16 vCPUs (AMD EPYC).", "PBE0-D3(BJ) relaxations and vibrations, in the DFT code (14 atoms): 972 s on 8 vCPUs (AMD EPYC).", "single points in four functionals, with PBE0's charges and bond orders, in the DFT code, 3 runs (14 atoms): 409 to 649 s each on 8 vCPUs (AMD EPYC).", "PBE0-D3(BJ) relaxations and vibrations, in the DFT code (14 atoms): 26 s on 4 vCPUs (AMD EPYC).", "single points in four functionals, with PBE0's charges and bond orders, in the DFT code (14 atoms): 58 s on 4 vCPUs (AMD EPYC).", "CCSD(T) in a triple-zeta basis, and MP2 in a quadruple-zeta one, in the DFT code (28 atoms): 77 s on one H200.", "CCSD(T) in a triple-zeta basis, and MP2 in a quadruple-zeta one, in the DFT code, in which at least one calculation stopped for want of memory, 2 runs (14 atoms): 595 to 712 s each on 16 vCPUs (AMD EPYC).", "CCSD(T) in a triple-zeta basis, and MP2 in a quadruple-zeta one, in the DFT code, 2 runs (14 atoms): 1,409 to 1,632 s each on 32 vCPUs (AMD EPYC).", "CCSD(T) in a triple-zeta basis, and MP2 in a quadruple-zeta one, in the DFT code (14 atoms): 39 s on 16 vCPUs (AMD EPYC).", "PBE0-D3(BJ) single points of the two unrelaxed fragments, in the DFT code (14 atoms): 42 s on 8 vCPUs (AMD EPYC)."]}